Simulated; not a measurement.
{"formula": "FeAl2SnO6", "space_group": "P1", "property": "orbital make-up of the electronic states", "method": {"name": "r²SCAN+U (U = 2.5 eV on Fe), with Löwdin's projections of the states", "program": "our DFT code", "known_error": "In our tests on eleven compounds of Cr to Ni, VASP's U, which acts on other orbitals than our DFT code's, gave the d states 1 to 9 points more of the valence edge, in one made the lowest empty state another band's, and moved the d states' centre up by up to 0.4 eV and the anion's p down by up to 0.6 in the five where those were compared, while another choice of orbitals often changes a share by 10 to 60% of itself."}, "notes": ["Our DFT code projects the states on free atoms' orbitals, made orthogonal by Löwdin's method, and our own script averages over energy, so counts and shares are approximate.", "A shell's centre is the mean energy of the middle 80% of its filled states, over all its element's atoms, and its marks are the means around their 10% and 90% points. Its count includes its share of the bonds, so a formally empty shell has one too.", "What a shell has below the lowest energy that is counted, as in the 2s bands of N, O and F, is left out, so its count can be short.", "Energies are from the valence-band top, and states are counted down to −12 eV, or −17 for Sn 5s. A shell may have gaps between its marks, so its centre is a mean and needn't be a level. Weight in a distant band can pull a mark far out, and the centre too.", "The U lowers the filled states of the shell that it acts on and raises the empty ones, so these figures depend on its size.", "The shares of the highest filled and the lowest empty state are means over any states that are degenerate with them. Those within 0.3 eV can differ, since a flatter band nearby can outweigh that state.", "These states are calculated without spin–orbit coupling, which would split Sn 5p.", "The remaining notes are on the crystal's structure and ground state.", "In our tests on oxides, the gap in r²SCAN with a U missed measured ones by 0.5 eV on average, and was about as often too wide as too narrow.", "r²SCAN+U can choose the wrong magnetic order, or give one to a crystal that really has none."], "caution": "Some of these results are doubtful; see the notes after them.", "structure": {"cell": {"a": 5.034, "b": 5.062, "c": 5.322, "alpha": 117.78, "beta": 90.49, "gamma": 119.8}, "sites": [["Fe", "1a", 0, 0, 0], ["Al", "1a", 0.2206, 0.4342, 0.6487], ["Al", "1a", 0.7217, 0.4351, 0.1446], ["Sn", "1a", 0.5108, 0.0137, 0.5177], ["O", "1a", 0.0894, 0.529, 0.3589], ["O", "1a", 0.3554, 0.2827, 0.8505], ["O", "1a", 0.4416, 0.2719, 0.3512], ["O", "1a", 0.578, 0.9151, 0.8521], ["O", "1a", 0.8375, 0.9157, 0.3586], ["O", "1a", 0.9405, 0.5031, 0.8501]], "relaxed_in": "r²SCAN+U (U = 2.5 eV on Fe)", "starting_structure": "a calculated one from the Alexandria database"}, "values": {"filled_shells": {"Fe 3d": {"electrons_per_atom": 6.2, "centre_eV": -3.35, "lower_mark_eV": -6.2, "upper_mark_eV": -0.3}, "Al 3p": {"electrons_per_atom": 0.7, "centre_eV": -5.95, "lower_mark_eV": -7.8, "upper_mark_eV": -3.9}, "Sn 5s": {"electrons_per_atom": 0.6, "centre_eV": -8.41, "lower_mark_eV": -8.9, "upper_mark_eV": -5.2}, "Sn 5p": {"electrons_per_atom": 0.9, "centre_eV": -5.95, "lower_mark_eV": -7.6, "upper_mark_eV": -3.8}, "O 2p": {"electrons_per_atom": 5.1, "centre_eV": -4.61, "lower_mark_eV": -7.6, "upper_mark_eV": -2.5}}, "shares_within_0.3_eV_of_the_valence_band_top_percent": {"Fe 3d": 90, "O 2p": 8, "the rest": 2}, "shares_within_0.3_eV_of_the_conduction_band_bottom_percent": {"Sn 5s": 31, "O 2p": 20, "Sn 5p": 5, "Al 3p": 2, "Fe 3d": 1, "the rest": 41}, "shares_of_the_highest_filled_state_percent": {"Fe 3d": 89, "O 2p": 8, "the rest": 1}, "shares_of_the_lowest_empty_state_percent": {"Sn 5s": 31, "O 2p": 17, "Sn 5p": 4, "Al 3p": 1, "the rest": 46}}, "ground_state": {"method": "r²SCAN+U", "program": "our DFT code", "energy_above_hull_meV_per_atom": 80, "magnetic_order": "antiferromagnetic"}, "notes_on_the_results": {"notes": ["The rest of the states lies in shells that aren't named, such as most elements' outer s, or in no orbital, as between the atoms. At the conduction-band bottom it is so large that the named shells are a poor description. Most metals' empty p shells aren't projected on, so their neighbours' counts and shares take in part of that weight.", "The remaining notes are on the crystal's structure and ground state.", "The electrons with a U may settle in several states, and this is the lowest that a search found in this cell."]}, "run_times": {"this_property": ["Our DFT code, r²SCAN+U single point with density of states (20 atoms, 108 k-points, 1,183-point k-mesh for the density of states, spin-polarised): 2.0 min on 16 vCPUs (AMD EPYC)."]}}